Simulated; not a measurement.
{"series": "Ions by the loss of CO from MCl2(CO)4, in the gas", "what_changes": "the central atom, M", "about": "These values are gathered from the members' own records, and the series may have further members that aren't given here. A pair of members is compared in the methods that have both. The methods disagree on it if two put it in opposite orders, each by more than any stated margin, and it's otherwise too close to tell if one is within that margin. Signs are counted likewise. A percentage is null where the mean size is within the margin. Agreement between methods doesn't show that they're right.", "quantities": [{"quantity": "the threshold at 0 K of dissociative ionisation, in eV", "methods_and_checks": ["A threshold is the least energy that an electron has to bring for the parts at rest, with no barrier or resonance calculated, and a negative one means that the step gives out energy. Single points in PySCF, in a triple-zeta basis with diffuse functions (quadruple zeta for CCSD(T)), on ωB97X-D3(BJ) structures, with a shared spin–orbit shift and, unless the value is vertical, zero-point energy. A member may never have been made. Each ion has the lowest form that any start reached. Other isomers weren't searched for, and may lie lower. The check that follows covers only the members that are marked as within it. On 16 measured thresholds of dissociative ionisation (of halomethanes, three hydrides and three carbonyls), ωB97M-V is off by a mean of 0.25 eV (2.1%), which passes the limit of 3% that was set beforehand, as do its trends."], "members": [{"member": "e⁻ + FeCl2(CO)4 → FeCl2(CO)3⁺ + CO + 2 e⁻", "note": "The methods disagree on the spin of FeCl2(CO)3⁺: the quartet is lower in PBE0-D3(BJ) and r²SCAN-D4, by up to 0.34 eV. The relaxed FeCl2(CO)3⁺ is taken as the sextet in every method.", "ωB97M-V": 9.34, "PBE0-D3(BJ)": 9.36, "r²SCAN-D4": 10.07, "B2GP-PLYP-D3(BJ)": 9.52}, {"member": "e⁻ + RuCl2(CO)4 → RuCl2(CO)3⁺ + CO + 2 e⁻", "ωB97M-V": 10.48, "PBE0-D3(BJ)": 10.51, "r²SCAN-D4": 10.51, "B2GP-PLYP-D3(BJ)": 10.66}], "agreement": {"margin": 0.05, "all methods": {"on_each_member's_sign": {"agree": 2, "disagree": 0}, "on_each_pair's_order": {"agree": 1, "disagree": 0}}, "PBE0-D3(BJ) against ωB97M-V": {"on_each_member's_sign": {"agree": 2, "disagree": 0}, "on_each_pair's_order": {"agree": 1, "disagree": 0}, "mean_difference": 0.025, "mean_absolute_difference_as_percent_of_the_mean_size": 0.3, "mean_absolute_difference_in_changes_between_members_as_percent_of_their_mean_size": 0.9}, "r²SCAN-D4 against ωB97M-V": {"on_each_member's_sign": {"agree": 2, "disagree": 0}, "on_each_pair's_order": {"agree": 1, "disagree": 0}, "mean_difference": 0.38, "mean_absolute_difference_as_percent_of_the_mean_size": 3.8, "mean_absolute_difference_in_changes_between_members_as_percent_of_their_mean_size": 61.4}, "B2GP-PLYP-D3(BJ) against ωB97M-V": {"on_each_member's_sign": {"agree": 2, "disagree": 0}, "on_each_pair's_order": {"agree": 1, "disagree": 0}, "mean_difference": 0.18, "mean_absolute_difference_as_percent_of_the_mean_size": 1.8, "mean_absolute_difference_in_changes_between_members_as_percent_of_their_mean_size": 0.0}}}, {"quantity": "the threshold at 0 K of dissociative attachment, with the electron on what remains, in eV", "methods_and_checks": ["A threshold is the least energy that an electron has to bring for the parts at rest, with no barrier or resonance calculated, and a negative one means that the step gives out energy. Single points in PySCF, in a triple-zeta basis with diffuse functions (quadruple zeta for CCSD(T)), on ωB97X-D3(BJ) structures, with a shared spin–orbit shift and, unless the value is vertical, zero-point energy. A member may never have been made. Each ion has the lowest form that any start reached. Other isomers weren't searched for, and may lie lower. Thresholds of attachment aren't checked against measurements."], "members": [{"member": "e⁻ + FeCl2(CO)4 → FeCl2(CO)3⁻ + CO", "note": "In the reference determinant of B2GP-PLYP-D3(BJ), FeCl2(CO)3⁻ is a mixture of spins (⟨S²⟩ is 1.25, against 0.75 for a pure doublet), which makes B2GP-PLYP-D3(BJ) less sure.", "ωB97M-V": -1.93, "PBE0-D3(BJ)": -2.12, "r²SCAN-D4": -2.2, "B2GP-PLYP-D3(BJ)": -1.94}, {"member": "e⁻ + RuCl2(CO)4 → RuCl2(CO)3⁻ + CO", "ωB97M-V": -1.56, "PBE0-D3(BJ)": -1.61, "r²SCAN-D4": -1.71, "B2GP-PLYP-D3(BJ)": -1.69}], "agreement": {"margin": 0.05, "all methods": {"on_each_member's_sign": {"agree": 2, "disagree": 0}, "on_each_pair's_order": {"agree": 1, "disagree": 0}}, "PBE0-D3(BJ) against ωB97M-V": {"on_each_member's_sign": {"agree": 2, "disagree": 0}, "on_each_pair's_order": {"agree": 1, "disagree": 0}, "mean_difference": -0.12, "mean_absolute_difference_as_percent_of_the_mean_size": 6.9, "mean_absolute_difference_in_changes_between_members_as_percent_of_their_mean_size": 37.8}, "r²SCAN-D4 against ωB97M-V": {"on_each_member's_sign": {"agree": 2, "disagree": 0}, "on_each_pair's_order": {"agree": 1, "disagree": 0}, "mean_difference": -0.21, "mean_absolute_difference_as_percent_of_the_mean_size": 12.0, "mean_absolute_difference_in_changes_between_members_as_percent_of_their_mean_size": 32.4}, "B2GP-PLYP-D3(BJ) against ωB97M-V": {"on_each_member's_sign": {"agree": 2, "disagree": 0}, "on_each_pair's_order": {"agree": 1, "disagree": 0}, "mean_difference": -0.07, "mean_absolute_difference_as_percent_of_the_mean_size": 4.0, "mean_absolute_difference_in_changes_between_members_as_percent_of_their_mean_size": 32.4}}}]}